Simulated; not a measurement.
{"formula": "Y3RhAg2In3", "space_group": "P-62m", "property": "orbital make-up of the electronic states", "method": {"name": "r²SCAN, with Löwdin's projections of the states", "program": "our DFT code", "known_error": "In our tests on 61 crystals, our DFT code and VASP agreed within 0.05 eV on a centre and 1 point on a share nine times in ten, but another choice of orbitals often changes a share by 10 to 60% of itself, and typically moves a centre by 0.1 eV, or by 0.3 for an early metal's d and 0.7 for a metal's p."}, "notes": ["Our DFT code projects the states on free atoms' orbitals, made orthogonal by Löwdin's method, and our own script averages over energy, so counts and shares are approximate.", "A shell's centre is the mean energy of the middle 80% of its filled states, over all its element's atoms, and its marks are the means around their 10% and 90% points. Its count includes its share of the bonds, so a formally empty shell has one too.", "Energies are from the Fermi level, and states are counted down to −12 eV, or −17 for Y 4d, In 5s and In 5p. A shell may have gaps between its marks, so its centre is a mean and needn't be a level. Weight in a distant band can pull a mark far out, and the centre too.", "Densities of states are of both spins, and are converged to about 5%, except beside narrow peaks and in dips. Those at the Fermi level are averaged over about 0.1 eV, so beside a steep edge they take in its tail.", "The rest of the states lies in shells that aren't named, such as most elements' outer s, or in no orbital, as between the atoms. Most metals' empty p shells aren't projected on, so their neighbours' counts and shares take in part of that weight.", "The d shell of Y is wide enough to take in part of the neighbours' states, so its weight in the filled states and at the Fermi level can be too high.", "These states are calculated without spin–orbit coupling, which would split In 5p."], "structure": {"cell": {"a": 7.734, "c": 3.907}, "sites": [["Y", "3f", 0.3954, 0, 0], ["Rh", "1a", 0, 0, 0], ["Ag", "2d", "1/3", "2/3", 0.5], ["In", "3g", 0.7451, 0, 0.5]], "relaxed_in": "r²SCAN", "starting_structure": "a calculated one from the Open Quantum Materials Database"}, "values": {"filled_shells": {"Y 4d": {"electrons_per_atom": 2.0, "centre_eV": -2.06, "lower_mark_eV": -5.8, "upper_mark_eV": -0.2}, "Rh 4d": {"electrons_per_atom": 8.4, "centre_eV": -2.09, "lower_mark_eV": -3.4, "upper_mark_eV": -0.9}, "Ag 4d": {"electrons_per_atom": 9.7, "centre_eV": -5.4, "lower_mark_eV": -5.8, "upper_mark_eV": -4.9}, "In 5s": {"electrons_per_atom": 1.2, "centre_eV": -5.83, "lower_mark_eV": -7.6, "upper_mark_eV": -2.3}, "In 5p": {"electrons_per_atom": 2.4, "centre_eV": -2.3, "lower_mark_eV": -5.6, "upper_mark_eV": -0.3}}, "states_at_the_fermi_level_per_eV_per_atom": 0.64, "mean_states_per_eV_per_atom_in_ranges_from_the_fermi_level": {"−1.5 to 0 eV": 0.63, "−0.3 to 0 eV": 0.87, "0 to 0.3 eV": 0.58, "0 to 1.5 eV": 0.45}, "shares_at_the_fermi_level_percent": {"Y 4d": 44, "In 5p": 30, "Rh 4d": 10, "Ag 4d": 2, "In 5s": 1, "the rest": 12}, "states_at_the_fermi_level_per_eV_per_atom_of_its_element": {"Y 4d": 0.85, "Rh 4d": 0.58, "Ag 4d": 0.048, "In 5s": 0.025, "In 5p": 0.58}}, "ground_state": {"method": "r²SCAN", "program": "our DFT code", "energy_above_hull_meV_per_atom": 12, "magnetic_order": "none"}, "notes_on_the_results": {"notes": ["Within 1.5 eV of the Fermi level the density of states, per eV and atom and averaged over about 0.1 eV, is highest (0.97) at −0.20 eV. It stays above half of that from −1.18 to +0.42 eV. Within 1.5 eV of the Fermi level it is lowest (0.23) at +1.05 eV."]}, "run_times": {"this_property": ["Our DFT code, r²SCAN single point with density of states (9 atoms, 324 k-points, 1,700-point k-mesh for the density of states): 27 s on 16 vCPUs (AMD EPYC)."]}}